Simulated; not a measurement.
{"material": "amorphous Ge₃₁Se₄₄Te₂₅", "family": "selector and phase-change alloys", "design": {"base": "Se", "second": "Ge", "second_percent": 31, "third": "Te", "third_percent": 25, "fourth": null, "fourth_percent": 0}, "nominal_atomic_percent": {"Ge": 31.0, "Se": 44.0, "Te": 25.0}, "method": "One cell of this glass, which learned potentials quenched from the melt and DFT then relaxed. One cell's values scatter about the glass's. The melts were cooled under a load, which was chosen to bring six trial glasses near their measured densities. So fast a quench leaves more disorder than a real glass has, and the composition may really crystallise or unmix. VASP then calculated the cells in r²SCAN+rVV10 at one k-point, without spin. A cell counts as relaxed if no force is over 0.15 eV/Å. A learned potential proposes how the ions follow a strain or a field, and directions in which it slides are pinned. That can leave one cell's modulus a fifth too high. The moduli are Voigt's averages, an upper bound. Neighbours are counted within 0.4 Å of the sum of their covalent radii but not across four-membered rings, and their means are over the atoms. The mean bond length averages each kind of bond's median. The formation energy is from the elements' crystals and molecules, whose runs had their own cutoff and k-meshes, with no correction. The electrons' responses are plain r²SCAN's. The spectrum is of independent electrons on a finer mesh, with the empty bands raised by HSE06's shift. Tauc's line is fitted where α is 100,000 to 400,000 per cm. The index is at 1550 nm, from that spectrum alone. The index leaves out the defects' absorption, below the Tauc gap or under 0.25 eV in r²SCAN. A nearly gapless cell's index can be a fifth from the others'.", "check_against_measurements": {"summary": "Against measurements on chalcogenide films and glasses, this method's mean error, and its root-mean-square error in a change, were: density 3% low and 4% (32 cases, and 1 with no value); Young's modulus 14% low and 20% (32 cases); index 7% high and 11% (18 cases); dielectric constant κ 4% high and 24% (8 cases, and 2 with no value); Tauc gap 22% low and 29% (27 cases). Over amorphous materials of all sorts, they were 1% high and 2% for 50 bond lengths, and 1% high and 13% for 53 coordination numbers. Between like materials the Tauc gap did no better than predicting no change. There were too few cases to judge dielectric constant κ. No formation energy or thermal conductivity was compared.", "properties": {"density": {"bar": "met", "least_change_taken_as_resolved": "10%"}, "Young's modulus": {"bar": "missed, with an error in a change of 20%, against a bar of 13% and 44% for predicting no change", "least_change_taken_as_resolved": "22%"}, "refractive index": {"bar": "missed, with an error in a change of 11%, against a bar of 3.5% and 22% for predicting no change", "least_change_taken_as_resolved": "13%"}, "mean bond length": {"bar": "missed, with an error in a change of 2.7% among films, against a bar of 2% and 22% for predicting no change", "least_change_taken_as_resolved": "4%"}, "mean coordination number": {"bar": "missed, with an error in a change of 13% (15% among films), against a bar of 10% and 69% for predicting no change", "least_change_taken_as_resolved": "17%"}}, "failed": {"Tauc gap, between like materials": "an error in a change of 29%, against a bar of 9% and 24% for predicting no change"}}, "atoms_in_the_cell": {"Ge": 31, "Se": 44, "Te": 25}, "density_g_per_cm3": 4.728, "youngs_modulus_gpa": 20.686, "mean_coordination": 2.68, "mean_bond_length_angstrom": 2.492, "formation_energy_ev_per_atom": -0.097, "static_dielectric_constant": 14.88, "refractive_index": 3.111, "tauc_gap_ev": 1.095, "bulk_modulus_gpa": 16.873, "shear_modulus_gpa": 7.983, "electronic_dielectric_constant": 9.08, "hse06_gap_between_levels_at_gamma_ev": 0.943, "failures": [], "structure_from_the_learned_potential": {"cubic_cell_side_angstrom": 14.599, "positions_angstrom": {"Ge": [[10.216, 3.764, 10.96], [6.918, 2.131, 8.057], [8.929, 6.495, 3.668], [14.122, 8.837, 7.856], [2.757, 4.419, 11.786], [0.916, 11.172, 10.975], [4.533, 10.638, 5.735], [5.69, 2.991, 13.878], [10.471, 6.685, 0.358], [8.259, 12.56, 2.077], [7.661, 8.892, 1.304], [7.368, 8.315, 8.243], [1.998, 4.173, 3.626], [2.095, 2.322, 10.544], [6.335, 8.023, 5.853], [4.183, 1.995, 1.675], [6.118, 11.09, 9.146], [11.394, 12.759, 3.776], [1.66, 1.874, 6.545], [8.832, 0.594, 3.546], [2.78, 13.792, 3.963], [0.68, 11.398, 14.598], [11.354, 7.068, 9.902], [14.485, 5.433, 10.687], [3.811, 3.081, 6.657], [9.164, 3.678, 6.067], [14.004, 6.451, 4.887], [14.256, 13.11, 1.445], [11.405, 0.224, 13.452], [13.227, 13.654, 9.703], [12.546, 11.882, 7.281]], "Se": [[7.803, 13.171, 4.367], [13.014, 14.21, 7.399], [10.336, 5.756, 5.552], [0.966, 13.373, 10.062], [4.637, 12.163, 7.572], [0.363, 2.646, 4.618], [8.046, 2.759, 4.147], [4.711, 0.515, 3.46], [13.897, 10.991, 12.718], [11.757, 8.54, 8.051], [1.032, 9.174, 9.67], [2.223, 3.315, 1.47], [1.106, 9.546, 1.44], [0.693, 1.629, 12.411], [6.675, 10.138, 4.786], [4.2, 1.157, 14.047], [13.682, 12.246, 3.582], [9.326, 5.14, 1.779], [9.23, 8.789, 3.15], [3.865, 4.488, 8.42], [1.754, 14.127, 6.095], [1.63, 14.37, 1.933], [3.145, 11.444, 3.931], [14.412, 10.664, 6.399], [4.687, 4.997, 13.046], [10.476, 11.713, 1.845], [6.718, 6.146, 4.392], [7.514, 4.365, 7.577], [9.025, 8.371, 13.996], [0.473, 6.821, 7.019], [5.325, 1.243, 6.619], [5.738, 7.512, 1.425], [8.152, 0.197, 1.272], [10.663, 2.195, 7.176], [8.256, 10.559, 8.273], [6.769, 11.117, 0.955], [1.081, 6.289, 3.219], [11.431, 4.862, 9.15], [4.099, 4.321, 4.632], [2.182, 6.482, 10.889], [11.177, 0.522, 3.785], [12.248, 11.476, 9.621], [13.167, 0.4, 0.475], [6.083, 3.436, 1.568]], "Te": [[11.949, 0.953, 10.951], [4.632, 8.698, 13.95], [10.198, 2.364, 14.522], [0.494, 4.067, 13.136], [8.018, 5.225, 11.393], [2.852, 12.67, 14.007], [12.733, 7.812, 1.168], [8.839, 7.726, 10.476], [9.121, 13.577, 10.723], [10.034, 12.641, 13.204], [5.314, 8.723, 9.825], [12.519, 8.35, 3.874], [5.709, 2.621, 10.386], [3.911, 0.493, 10.254], [6.46, 12.826, 11.088], [0.269, 2.514, 8.643], [2.058, 7.933, 14.276], [3.379, 11.068, 11.799], [3.769, 8.176, 6.122], [12.918, 7.38, 11.966], [7.702, 2.109, 12.449], [10.382, 11.621, 5.887], [11.476, 4.736, 13.281], [8.852, 0.428, 7.511], [12.716, 4.153, 5.027]]}}, "structure_relaxed_by_dft": {"cubic_cell_side_angstrom": 14.63, "positions_angstrom": {"Ge": [[10.555, 3.934, 11.238], [6.903, 2.125, 8.11], [8.791, 6.495, 3.676], [14.124, 8.84, 7.81], [3.063, 4.412, 12.006], [0.863, 11.142, 10.912], [4.452, 10.716, 5.624], [5.954, 3.023, 13.998], [10.421, 6.972, 0.48], [8.135, 12.595, 2.163], [7.543, 8.986, 1.451], [7.756, 7.912, 8.079], [1.911, 4.202, 3.678], [2.432, 2.588, 10.228], [6.248, 8.115, 5.899], [4.252, 2.08, 1.7], [6.229, 10.825, 8.962], [11.376, 12.768, 3.744], [1.432, 1.774, 6.487], [8.81, 0.6, 3.593], [2.686, 13.868, 3.841], [0.721, 11.43, 14.563], [11.516, 7.14, 9.999], [0.249, 5.53, 10.781], [3.595, 2.926, 6.716], [9.124, 3.683, 6.106], [13.93, 6.495, 4.882], [14.294, 13.155, 1.344], [11.36, 0.226, 13.464], [13.11, 13.615, 9.749], [12.506, 11.847, 7.276]], "Se": [[7.786, 13.23, 4.469], [12.856, 14.193, 7.438], [10.271, 5.789, 5.584], [0.859, 13.306, 9.944], [4.662, 12.077, 7.586], [0.245, 2.683, 4.549], [8.074, 2.815, 4.14], [4.642, 0.569, 3.483], [13.926, 10.973, 12.718], [11.769, 8.549, 8.056], [0.884, 9.034, 9.727], [2.336, 3.469, 1.496], [1.134, 9.605, 1.408], [0.704, 1.772, 12.111], [6.561, 10.23, 4.692], [4.325, 1.28, 14.082], [13.667, 12.243, 3.462], [9.419, 5.222, 1.773], [9.172, 8.79, 3.246], [3.494, 4.298, 8.578], [1.642, 14.097, 5.969], [1.581, 14.517, 1.821], [3.031, 11.534, 3.845], [14.483, 10.727, 6.452], [5.052, 5.052, 13.144], [10.354, 11.738, 1.851], [6.6, 6.151, 4.335], [7.505, 4.377, 7.675], [8.912, 8.576, 14.14], [0.413, 6.808, 6.977], [5.284, 1.241, 6.668], [5.676, 7.516, 1.466], [8.058, 0.185, 1.342], [10.65, 2.244, 7.216], [8.39, 10.351, 8.168], [6.614, 11.187, 1.049], [0.937, 6.285, 3.182], [11.702, 4.927, 9.317], [3.934, 4.382, 4.856], [2.49, 6.57, 11.234], [11.18, 0.515, 3.755], [12.16, 11.414, 9.601], [13.224, 0.401, 0.345], [6.198, 3.462, 1.682]], "Te": [[11.868, 0.982, 10.961], [4.66, 8.689, 13.977], [10.305, 2.436, 14.571], [0.639, 4.029, 13.154], [8.271, 5.277, 11.555], [2.867, 12.678, 13.804], [12.691, 8.085, 1.316], [9.176, 7.833, 10.822], [9.026, 13.54, 10.685], [10.015, 12.657, 13.192], [5.544, 8.419, 9.601], [12.486, 8.494, 4.014], [5.931, 2.304, 10.539], [3.944, 0.44, 10.319], [6.427, 12.602, 10.94], [0.256, 2.103, 8.763], [2.049, 7.972, 14.228], [3.342, 10.945, 11.694], [3.591, 8.299, 5.839], [13.231, 7.414, 12.082], [8.085, 2.097, 12.701], [10.365, 11.564, 5.852], [11.782, 5.243, 13.416], [8.858, 0.455, 7.514], [12.515, 4.276, 4.965]]}}, "run_times": ["melt and quench on a learned NEP in LAMMPS, and an anneal on PET-MAD-S 1.6, 6 runs (100 atoms): 1,242 to 1,302 s each on 4 vCPUs (AMD EPYC).", "r²SCAN+rVV10 relaxation in VASP, 6 runs (100 atoms): 890 to 2,050 s each on 16 vCPUs (AMD EPYC, Intel Xeon).", "r²SCAN response to a field in VASP, 4 runs (100 atoms): 1,478 to 4,305 s each on 16 vCPUs (AMD EPYC, Intel Xeon).", "r²SCAN+rVV10 force constants in VASP, 4 runs (100 atoms): 478 to 943 s each on 16 vCPUs (AMD EPYC, Intel Xeon).", "r²SCAN+rVV10 elastic constants in VASP, 6 runs (100 atoms): 647 to 2,067 s each on 16 vCPUs (AMD EPYC, Intel Xeon).", "HSE06 levels in VASP, 4 runs (100 atoms): 209 to 350 s each on 16 vCPUs (AMD EPYC).", "r²SCAN optical spectrum in VASP, 4 runs (100 atoms): 425 to 1,311 s each on 16 vCPUs (AMD EPYC, Intel Xeon)."]}